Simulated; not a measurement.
{"formula": "Sr3P4O13", "space_group": "P-1", "property": "electronic permittivity and Born charges", "method": {"name": "HSE06 perturbation theory, with the ions held, on the structure from r²SCAN", "program": "dft", "known_error": "In our tests of HSE06 on 19 crystals without moments, the electronic permittivity was typically 2% from the measured one, and at worst 35% too low."}, "notes": ["The indices and the reflectance, at normal incidence, hold well below the gap and above the vibrations, and the polarisability is by Clausius and Mossotti's relation. A single permittivity is a mean over directions, and the single index and the reflectance follow from the mean electronic permittivity. The principal indices are listed lowest first, and the birefringence is their spread.", "Tensors have x along a and y in the plane of a and b, and a Born tensor is that of the atom at its site's listed position, with a row for each direction of the field. An element's sites are numbered in the structure's order.", "The structure's stability wasn't tested in HSE06.", "The remaining notes are on the crystal's structure and ground state.", "The gap in r²SCAN is typically 20 to 30% too narrow, by our tests."], "values": {"electronic_permittivity": 2.57, "refractive_index": 1.6, "principal_refractive_indices": [1.59, 1.603, 1.613], "birefringence": 0.023, "reflectance_below_the_gap": 0.053, "electronic_polarisability_Å3_per_formula_unit": 22.1, "electronic_permittivity_tensor": [[2.56, 0.01, -0.01], [0.01, 2.57, 0.03], [-0.01, 0.03, 2.56]], "born_charges_e": [{"site": "Sr1", "mean": 2.6, "tensor": [[2.76, -0.05, -0.18], [-0.06, 2.48, 0.02], [-0.21, 0.01, 2.58]]}, {"site": "Sr2", "mean": 2.51, "tensor": [[2.31, -0.01, 0.18], [-0.08, 2.65, 0], [0.27, -0.09, 2.58]]}, {"site": "Sr3", "mean": 2.59, "tensor": [[2.86, -0.09, -0.12], [-0.01, 2.45, 0.01], [-0.2, 0.07, 2.47]]}, {"site": "P1", "mean": 3.52, "tensor": [[3.5, -0.04, 0.03], [0.31, 3.56, 0.4], [-0.46, 0, 3.49]]}, {"site": "P2", "mean": 3.4, "tensor": [[3.18, 0.24, 0.04], [0.06, 3.51, 0.01], [0.12, 0.48, 3.51]]}, {"site": "P3", "mean": 3.33, "tensor": [[3.26, 0.19, 0.06], [0.12, 3.45, 0.01], [0.23, 0.51, 3.27]]}, {"site": "P4", "mean": 3.53, "tensor": [[3.51, 0.29, -0.29], [0.16, 3.6, 0.39], [-0.05, -0.2, 3.49]]}, {"site": "O1", "mean": -1.64, "tensor": [[-2.1, -0.14, 0.41], [-0.16, -1.31, 0.12], [0.32, -0.01, -1.51]]}, {"site": "O2", "mean": -1.53, "tensor": [[-1.87, 0.38, -0.37], [0.18, -1.41, -0.11], [-0.22, -0.03, -1.31]]}, {"site": "O3", "mean": -1.68, "tensor": [[-1.37, -0.17, -0.11], [-0.15, -1.24, 0.01], [-0.06, 0.01, -2.45]]}, {"site": "O4", "mean": -1.62, "tensor": [[-1.18, 0.09, 0.08], [0.14, -2.22, 0.21], [0.11, 0.25, -1.44]]}, {"site": "O5", "mean": -1.69, "tensor": [[-1.81, 0.24, -0.28], [0.32, -1.73, 0.26], [-0.29, 0.16, -1.52]]}, {"site": "O6", "mean": -1.73, "tensor": [[-1.11, -0.47, -0.24], [-0.54, -2.37, -0.81], [-0.28, -0.84, -1.7]]}, {"site": "O7", "mean": -1.72, "tensor": [[-1.07, -0.49, -0.25], [-0.46, -2.37, -0.82], [-0.34, -0.81, -1.7]]}, {"site": "O8", "mean": -1.78, "tensor": [[-2.04, -0.56, 1.05], [-0.42, -1.27, 0.31], [1.14, 0.57, -2.02]]}, {"site": "O9", "mean": -1.6, "tensor": [[-1.17, 0.26, 0.07], [0.38, -2.3, 0.01], [0.01, 0.09, -1.32]]}, {"site": "O10", "mean": -1.68, "tensor": [[-1.96, 0.26, -0.24], [0.34, -1.63, 0.16], [-0.23, 0.03, -1.47]]}, {"site": "O11", "mean": -1.66, "tensor": [[-1.39, -0.08, 0.02], [-0.09, -1.26, -0.01], [0.05, 0, -2.34]]}, {"site": "O12", "mean": -1.58, "tensor": [[-2.14, 0.26, -0.18], [0.1, -1.37, -0.19], [-0.14, -0.12, -1.22]]}, {"site": "O13", "mean": -1.58, "tensor": [[-2.15, -0.14, 0.32], [-0.16, -1.21, 0.02], [0.21, -0.08, -1.39]]}]}, "structure": {"cell": {"a": 7.285, "b": 7.732, "c": 10.184, "alpha": 102.32, "beta": 103.46, "gamma": 94.49}, "sites": [["Sr", "2i", 0.2074, 0.2173, 0.1374], ["Sr", "2i", 0.2528, 0.0223, 0.7591], ["Sr", "2i", 0.2852, 0.7703, 0.376], ["P", "2i", 0.1365, 0.4612, 0.86], ["P", "2i", 0.1698, 0.1914, 0.4884], ["P", "2i", 0.3249, 0.8111, 0.0241], ["P", "2i", 0.361, 0.538, 0.6545], ["O", "2i", 0.0273, 0.1799, 0.5737], ["O", "2i", 0.0442, 0.4864, 0.2141], ["O", "2i", 0.095, 0.129, 0.3325], ["O", "2i", 0.1248, 0.2821, 0.8936], ["O", "2i", 0.1635, 0.9003, 0.9521], ["O", "2i", 0.2349, 0.6027, 1.002], ["O", "2i", 0.2395, 0.4049, 0.5157], ["O", "2i", 0.2935, 0.4669, 0.7743], ["O", "2i", 0.3163, 0.7202, 0.6418], ["O", "2i", 0.3464, 0.1065, 0.5433], ["O", "2i", 0.3772, 0.8851, 0.181], ["O", "2i", 0.4332, 0.4865, 0.3181], ["O", "2i", 0.4948, 0.808, 0.9633]], "relaxed_in": "r²SCAN", "starting_structure": "a measured one from the Crystallography Open Database"}, "ground_state": {"method": "r²SCAN", "program": "dft", "energy_above_hull_meV_per_atom": 0, "magnetic_order": "none"}, "run_times": {"this_property": ["HSE06 single point (40 atoms, 6 k-points): 20 s on 16 vCPUs (AMD EPYC).", "HSE06 DFPT permittivity and Born charges with their ground state (40 atoms, 6 k-points, further k-points of its own for the field's response): 2.6 min on 16 vCPUs (AMD EPYC).", "Together these used 46 vCPU-minutes."]}}